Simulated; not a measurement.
{"formula": "K2BeSnSe4", "space_group": "I-4", "property": "Mössbauer parameters", "of": {"nucleus": "119Sn"}, "method": {"name": "r²SCAN+rVV10", "program": "dft", "known_error": "In our tests its isomer shifts missed 27 measured ones by 0.12 mm/s on average, and its splittings were typically a quarter off, and too large for tin(II)."}, "notes": ["The parameters are for atoms at rest. Velocities are for the γ ray of 23.87 keV. The splitting has the sign of eQVzz, for the excited level's tabulated quadrupole moment Q of −132 mb (Stone, IAEA, INDC(NDS)-0833, 2021).", "The isomer shift is against CaSnO₃ or SnO₂, from the density at the nucleus by a straight line that is fitted to the measured shifts of 27 sites. How well it ranks similar crystals hasn't been tested.", "Spin–orbit coupling is left out, which can move the gradients at and beside Sn. In our tests it moved some heavy elements' by next to nothing, and Bi's in Bi₂Se₃ by over half.", "The remaining notes are on the crystal's structure and ground state.", "The gap in r²SCAN+rVV10 is typically 20 to 30% too narrow, by our tests."], "values": {"sites": {"Sn": {"isomer_shift_mm_per_s": 1.62, "quadrupole_splitting_mm_per_s": -0.5, "Vzz_1e21_V_per_m2": 6.04, "asymmetry": 0, "Vzz_axis": "along c"}}}, "structure": {"cell": {"a": 7.242, "c": 8.482}, "sites": [["K", "2a", 0, 0, 0], ["K", "2c", 0, 0.5, 0.25], ["Be", "2b", 0, 0, 0.5], ["Sn", "2d", 0, 0.5, 0.75], ["Se", "8g", 0.159, 0.236, 0.6053]], "relaxed_in": "r²SCAN+rVV10", "starting_structure": "a calculated one from the Alexandria database"}, "ground_state": {"method": "r²SCAN+rVV10", "program": "dft", "energy_above_hull_meV_per_atom": 27, "magnetic_order": "none"}, "notes_on_the_results": {"notes": ["By Löwdin's projections, Sn's valence shell holds 1.27 s and 2.11 p electrons, of which the p orbital along the axis of Vzz holds 0.70 electrons, and the two across it 0.70 each on average. These counts move charge from anions to cations, so they compare only between sites with like neighbours, and to about 0.03 electron. In our tests an imbalance of under 0.2 electron followed the gradient poorly. In a few test crystals an s electron was worth about +3.6 mm/s of shift, and a p electron −0.4."]}, "run_times": {"this_property": ["r²SCAN+rVV10 single point with electric field gradients (8 atoms, 192 k-points): 23 s on 4 vCPUs (Intel Xeon).", "r²SCAN+rVV10 single point (8 atoms, 192 k-points): 33 s on 4 vCPUs (Intel Xeon).", "Together these used 3.7 vCPU-minutes."]}}